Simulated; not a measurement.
{"formula": "ZrPdAuAl", "space_group": "P6_3mc", "property": "electric field gradients and quadrupole couplings", "method": {"name": "r²SCAN", "program": "our DFT code", "known_error": "These runs use's own PAW data, which differ from the ground state's."}, "notes": ["The gradients are for atoms at rest. Vzz is the tensor's principal value of largest size. A coupling is the size of eQVzz/h, for the isotope's tabulated quadrupole moment Q (Stone, IAEA, INDC(NDS)-0833, 2021).", "Spin–orbit coupling is left out, which can move the gradients at and beside Au. In our tests it moved some heavy elements' by next to nothing, and Bi's in Bi₂Se₃ by over half."], "caution": "Some of these results are doubtful; see the notes after them.", "structure": {"cell": {"a": 4.367, "c": 8.576}, "sites": [["Zr", "2b", "1/3", "2/3", 0], ["Pd", "2b", "1/3", "2/3", 0.3349], ["Au", "2b", "1/3", "2/3", 0.6646], ["Al", "2a", 0, 0, 0.262]], "relaxed_in": "r²SCAN", "starting_structure": "a calculated one from the Open Quantum Materials Database"}, "values": {"sites": {"Zr": {"Vzz_1e21_V_per_m2": -7.32, "asymmetry": 0.0, "isotope": "91Zr", "quadrupole_coupling_size_MHz": 31.1, "highest_NQR_line_MHz": 9.34}, "Pd": {"Vzz_1e21_V_per_m2": 0.55, "asymmetry": 0.0, "isotope": "105Pd", "quadrupole_coupling_size_MHz": 8.84, "highest_NQR_line_MHz": 2.65}, "Au": {"Vzz_1e21_V_per_m2": -0.7, "asymmetry": 0.0, "Vzz_axis": "along c (along its bonds to Pd and Zr)", "isotope": "197Au", "quadrupole_coupling_size_MHz": 9.26, "highest_NQR_line_MHz": 4.63}, "Al": {"Vzz_1e21_V_per_m2": 4.12, "asymmetry": 0.0, "isotope": "27Al", "quadrupole_coupling_size_MHz": 14.6, "highest_NQR_line_MHz": 4.38}}}, "ground_state": {"method": "r²SCAN", "program": "our DFT code", "energy_above_hull_meV_per_atom": 46, "magnetic_order": "none"}, "notes_on_the_results": {"notes": ["By Löwdin's projections in our DFT code, Au's d orbitals hold 9.50 electrons, and dxy + dx²−y² − (dxz + dyz)/2 − dz² is 0.00, with z along the axis of Vzz. These counts move charge from anions to cations, so they compare only between sites with like neighbours, and to about 0.03 electron. A positive imbalance makes Vzz more positive, but uneven p orbitals, which aren't counted, often outweigh it.", "The gradient at Pd is what is left of large parts that cancel. In our repeats of gradients over 0.3 × 10²¹ V/m² that passed our other checks, our DFT code's and VASP's sizes differed by over a quarter at 3 of 36 sites of Pd.", "The gradient at Au is less sure than the known error says. Those of linear gold(I) were 11 to 38% too small, and those of square-planar gold(III) up to 1.9 mm/s off, most of all where the measured one is near zero.", "At Zr, Pd and Al, a coarser mesh of k-points may change the gradient by up to a quarter, or by 0.04 × 10²¹ V/m² where it is small."]}, "run_times": {"this_property": ["Our DFT code, r²SCAN single point with electric field gradients (8 atoms, 3,610 k-points): 96 s on 4 vCPUs (Intel Xeon).", "Our DFT code, r²SCAN single point with electric field gradients on a coarser k-mesh as a check (8 atoms, 1,800 k-points): 42 s on 4 vCPUs (Intel Xeon).", "Our DFT code, r²SCAN single point (8 atoms, 726 k-points): 18 s on 4 vCPUs (AMD EPYC).", "Together these used 10 vCPU-minutes."]}}